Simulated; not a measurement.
{"formula": "C6H4Br2O", "space_group": "P2_1/c", "property": "refractive index and optical absorption", "method": {"name": "r²SCAN+rVV10 by independent particles, moved to HSE06's gap, without excitons, local fields, phonons or spin–orbit coupling", "program": "dft", "known_error": "In our tests on three crystals of molecules or rare-gas atoms the refractive index was 6 to 9% too high, partly because their relaxed cells are denser than the measured ones."}, "notes": ["Local fields, which are strong in a molecule or a molecular ion, would lower the index most along its bonds, and can halve the birefringence, though they hardly changed a carbonate's.", "The onsets rest on HSE06's gap, which is too narrow in such crystals, and leave out excitons, which lower a real edge and so take back much of that error, or reverse it. In our two tests, that gap lay 0.3 and 0.4 eV above the measured edge of absorption.", "Coordinates of k are in the reciprocal axes of the conventional cell.", "The remaining notes are on the crystal's structure and ground state.", "In a crystal of molecules, the gap in r²SCAN+rVV10 was typically 35 to 45% narrower than by G₀W₀ in our tests."], "values": {"refractive_index_at_long_wavelengths": 1.85, "electronic_permittivity": 3.41, "refractive_index_at_589_nm": 1.9, "refractive_index_at_589_nm_by_polarisation": {"along b": 1.75, "at 24° from c": 1.93, "at 22° from a": 2.0}, "birefringence_at_long_wavelengths": 0.225, "birefringence_at_589_nm": 0.25, "abbe_number": 24, "onset_of_direct_absorption_at_1_per_μm_eV": 4.77, "onset_above_band_gap_eV": 0.15, "onset_of_direct_absorption_at_10_per_μm_eV": 4.86, "direct_absorption_at_589_nm_per_μm": 0, "efficiency_of_an_ideal_solar_cell_0.5_μm_thick_by_direct_absorption_percent": 0.0}, "structure": {"cell": {"a": 11.049, "b": 4.192, "c": 14.47, "beta": 92.24}, "sites": [["C", "4e", 0.1251, 0.0657, 0.101], ["C", "4e", 0.1557, 0.6088, 0.6804], ["C", "4e", 0.2106, 0.0903, 0.0339], ["C", "4e", 0.2688, 0.7523, 0.6934], ["C", "4e", 0.324, 0.5497, 0.5431], ["C", "4e", 0.3507, 0.7186, 0.6239], ["H", "4e", 0.0123, 0.0238, 0.2442], ["H", "4e", 0.0366, 0.1749, 0.0916], ["H", "4e", 0.2906, 0.6135, 0.2558], ["H", "4e", 0.3888, 0.5286, 0.4894], ["O", "4e", 0.0743, 0.6465, 0.7488], ["Br", "4e", 0.1691, 0.184, 0.4232], ["Br", "4e", 0.493, 0.0982, 0.3611]], "relaxed_in": "r²SCAN+rVV10", "starting_structure": "a measured one from the Crystallography Open Database"}, "ground_state": {"method": "r²SCAN+rVV10", "program": "dft", "energy_above_hull_meV_per_atom": 237, "magnetic_order": "none"}, "notes_on_the_results": {"notes": ["Every transition is moved up by 0.79 eV, which makes the least direct gap 4.76 eV, as in HSE06. The band gap in HSE06 is 4.62 eV, and without phonons nothing is absorbed between the two.", "The transition across r²SCAN+rVV10's least direct gap, at a point near k = (0, 0.05, 0), is weak: its Kane energy 2|p|²/m is 0.12 eV, as a mean over polarisations. The first transition at that point whose mean Kane energy is 1 eV or more lies 0.23 eV higher. But absorption is strong just above that gap, so the transition across the least direct gap doesn't describe the edge.", "Some polarisation reaches 1 per μm at 4.76 eV, and at 4.88 eV all of them do, a spread of 0.11 eV. The first polarisation lies at 33° from c and the last at 37° from c, 70° apart.", "Up to 12 eV, the mean ε₂, smoothed by 0.1 eV, has 5 peaks, of which the lowest in energy and the most prominent are 8.9 at 5.5 eV, 1.8 at 6.8 eV, 2.1 at 8.2 eV and 4.1 at 10.3 eV."]}, "run_times": {"this_property": ["HSE06 single point with band energies (52 atoms, 15 k-points, bands at 10 k-points): 30 s on 32 vCPUs (Intel Xeon).", "r²SCAN+rVV10 single point with independent-particle optics (52 atoms, 30 k-points, 243 bands, k·p interpolation between the k-points): 37 s on 16 vCPUs (AMD EPYC).", "r²SCAN+rVV10 single point with independent-particle optics (52 atoms, 30 k-points, 1 k-point for the optics, 86 empty bands): 28 s on 16 vCPUs (AMD EPYC).", "Together these used 33 vCPU-minutes."]}}